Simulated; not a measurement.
{"formula": "Co2HTeO6", "space_group": "P1", "property": "orbital make-up of the electronic states", "method": {"name": "r²SCAN+U (U = 2.3 eV on Co), with Löwdin's projections of the states", "program": "our DFT code", "known_error": "In our tests on eleven compounds of Cr to Ni, VASP's U, which acts on other orbitals than our DFT code's, gave the d states 1 to 9 points more of the valence edge, in one made the lowest empty state another band's, and moved the d states' centre up by up to 0.4 eV and the anion's p down by up to 0.6 in the five where those were compared, while another choice of orbitals often changes a share by 10 to 60% of itself."}, "notes": ["Our DFT code projects the states on free atoms' orbitals, made orthogonal by Löwdin's method, and our own script averages over energy, so counts and shares are approximate.", "A shell's centre is the mean energy of the middle 80% of its filled states, over all its element's atoms, and its marks are the means around their 10% and 90% points. Its count includes its share of the bonds, so a formally empty shell has one too.", "What a shell has below the lowest energy that is counted, as in the 2s bands of N, O and F, is left out, so its count can be short.", "Energies are from the valence-band top, and states are counted down to −12 eV, or −17 for Te 5s. A shell may have gaps between its marks, so its centre is a mean and needn't be a level. Weight in a distant band can pull a mark far out, and the centre too.", "The U lowers the filled states of the shell that it acts on and raises the empty ones, so these figures depend on its size.", "The shares of the highest filled and the lowest empty state are means over any states that are degenerate with them. Those within 0.3 eV can differ, since a flatter band nearby can outweigh that state.", "The rest of the states lies in shells that aren't named, such as most elements' outer s, or in no orbital, as between the atoms. Most metals' empty p shells aren't projected on, so their neighbours' counts and shares take in part of that weight.", "These states are calculated without spin–orbit coupling, which would split Te 5p.", "The remaining notes are on the crystal's structure and ground state.", "In our tests on oxides, the gap in r²SCAN with a U missed measured ones by 0.5 eV on average, and was about as often too wide as too narrow.", "r²SCAN+U can choose the wrong magnetic order, or give one to a crystal that really has none."], "caution": "The crystal's structure or ground state is in some doubt; see the notes after the results.", "structure": {"cell": {"a": 5.018, "b": 5.039, "c": 5.181, "alpha": 69.74, "beta": 81.35, "gamma": 60.42}, "sites": [["Co", "1a", 0, 0, 0], ["Co", "1a", 0.3268, 0.4796, 0.621], ["H", "1a", 0.1717, 0.2364, 0.2507], ["Te", "1a", 0.6626, 0.6829, 0.9961], ["O", "1a", 0.3223, 0.0598, 0.7762], ["O", "1a", 0.3384, 0.6189, 0.2177], ["O", "1a", 0.6922, 0.4149, 0.7916], ["O", "1a", 0.7087, 0.8907, 0.2137], ["O", "1a", 0.9794, 0.2426, 0.2256], ["O", "1a", 0.9723, 0.7784, 0.7827]], "relaxed_in": "r²SCAN+U (U = 2.3 eV on Co)", "starting_structure": "a calculated one from the Alexandria database"}, "values": {"filled_shells": {"Co 3d": {"electrons_per_atom": 7.1, "centre_eV": -2.31, "lower_mark_eV": -5.1, "upper_mark_eV": -0.3}, "H 1s": {"electrons_per_atom": 0.3, "centre_eV": -7.12, "lower_mark_eV": -9.5, "upper_mark_eV": -3.5}, "Te 5s": {"electrons_per_atom": 0.7, "centre_eV": -9.98, "lower_mark_eV": -10.4, "upper_mark_eV": -5.7}, "Te 5p": {"electrons_per_atom": 1.3, "centre_eV": -5.95, "lower_mark_eV": -7.5, "upper_mark_eV": -2.9}, "O 2p": {"electrons_per_atom": 5.0, "centre_eV": -3.34, "lower_mark_eV": -6.7, "upper_mark_eV": -0.8}}, "shares_within_0.3_eV_of_the_valence_band_top_percent": {"Co 3d": 54, "O 2p": 44, "the rest": 1}, "shares_within_0.3_eV_of_the_conduction_band_bottom_percent": {"Co 3d": 66, "O 2p": 23, "Te 5p": 2, "Te 5s": 2, "the rest": 7}, "shares_of_the_highest_filled_state_percent": {"Co 3d": 57, "O 2p": 41, "the rest": 1}, "shares_of_the_lowest_empty_state_percent": {"Co 3d": 69, "O 2p": 19, "Te 5p": 3, "the rest": 8}}, "ground_state": {"method": "r²SCAN+U", "program": "our DFT code", "energy_above_hull_meV_per_atom": 49, "magnetic_order": "antiferromagnetic"}, "notes_on_the_results": {"notes": ["The remaining notes are on the crystal's structure and ground state.", "The electrons with a U may settle in several states, and this is the lowest that a search found in this cell."]}, "run_times": {"this_property": ["Our DFT code, r²SCAN+U single point with density of states (20 atoms, 75 k-points, 924-point k-mesh for the density of states, spin-polarised): 3.1 min on 16 vCPUs (Intel Xeon)."]}}